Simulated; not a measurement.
{"formula": "C18H10Br2N2O4", "space_group": "P2_1/c", "property": "refractive index and optical absorption", "method": {"name": "r²SCAN+rVV10 by independent particles, moved to HSE06's gap, without excitons, local fields, phonons or spin–orbit coupling", "program": "dft", "known_error": "In our tests on three crystals of molecules or rare-gas atoms the refractive index was 6 to 9% too high, partly because their relaxed cells are denser than the measured ones."}, "notes": ["Local fields, which are strong in a molecule or a molecular ion, would lower the index most along its bonds, and can halve the birefringence, though they hardly changed a carbonate's.", "The onsets rest on HSE06's gap, which is too narrow in such crystals, and leave out excitons, which lower a real edge and so take back much of that error, or reverse it. In our two tests, that gap lay 0.3 and 0.4 eV above the measured edge of absorption."], "caution": "Some of these results are doubtful; see the notes after them.", "values": {"refractive_index_at_long_wavelengths": 2.05, "electronic_permittivity": 4.2, "refractive_index_at_589_nm": 2.27, "refractive_index_at_589_nm_by_polarisation": {"along b": 1.99, "at 30° from a": 2.23, "at 53° from c": 2.55}, "birefringence_at_long_wavelengths": 0.491, "birefringence_at_589_nm": 0.556, "abbe_number": null, "onset_of_direct_absorption_at_1_per_μm_eV": 2.06, "onset_above_band_gap_eV": 0.14, "onset_of_direct_absorption_at_10_per_μm_eV": 2.69, "direct_absorption_at_589_nm_per_μm": 1.2, "efficiency_of_an_ideal_solar_cell_0.5_μm_thick_by_direct_absorption_percent": 17.5}, "structure": {"cell": {"a": 12.166, "b": 3.802, "c": 17.828, "beta": 113.06}, "sites": [["C", "4e", 0.0106, 0.1537, 0.0761], ["C", "4e", 0.0938, 0.009, 0.9707], ["C", "4e", 0.1091, 0.1802, 0.051], ["C", "4e", 0.2996, 0.524, 0.855], ["C", "4e", 0.3096, 0.6781, 0.7888], ["C", "4e", 0.3999, 0.5098, 0.9302], ["C", "4e", 0.4187, 0.6694, 0.2943], ["C", "4e", 0.4821, 0.1787, 0.1346], ["C", "4e", 0.4881, 0.1574, 0.5648], ["H", "4e", 0.2164, 0.0913, 0.3515], ["H", "4e", 0.2335, 0.6869, 0.7311], ["H", "4e", 0.2561, 0.1685, 0.9825], ["H", "4e", 0.3974, 0.0677, 0.1296], ["H", "4e", 0.4223, 0.5443, 0.2407], ["O", "4e", 0.1829, 0.024, 0.9479], ["O", "4e", 0.2034, 0.1671, 0.5889], ["N", "4e", 0.3906, 0.1433, 0.4953], ["Br", "4e", 0.029, 0.1532, 0.6775]], "relaxed_in": "r²SCAN+rVV10", "starting_structure": "a measured one from the Crystallography Open Database"}, "ground_state": {"method": "r²SCAN+rVV10", "program": "dft", "energy_above_hull_meV_per_atom": 320, "magnetic_order": "none"}, "notes_on_the_results": {"notes": ["Every transition is moved up by 0.59 eV, which makes the least direct gap 1.93 eV, as in HSE06. That is also its band gap.", "The transition across r²SCAN+rVV10's least direct gap, at Γ, is forbidden or nearly so: its Kane energy 2|p|²/m is under 0.01 eV. The first transition at that point whose mean Kane energy is 1 eV or more lies 0.80 eV higher.", "Some polarisation reaches 1 per μm at 1.95 eV, and at 2.63 eV all of them do, a spread of 0.68 eV. The first polarisation lies along b and the last along b, 0° apart. In between, the strongest absorption falls back to 1.0 per μm, at 2.53 eV.", "Up to 9 eV, the mean ε₂, smoothed by 0.1 eV, has 6 peaks, of which the lowest in energy and the most prominent are 3.6 at 2.9 eV, 6.1 at 3.7 eV, 6.1 at 4.8 eV and 3.6 at 5.8 eV.", "Light of 589 nm lies above the direct gap, so the index there is the real part of a complex one, which we haven't tested and which can change fast with the wavelength. The mean index rises by 0.2867 from 656 to 486 nm, for an Abbe number of 4.4, which doesn't count, since the crystal absorbs at or near those wavelengths.", "Sunlight (AM1.5G) offers 16.3 mA/cm² above the band gap of 1.93 eV, of which a film 500 nm thick on a mirror, with no reflection at its front, absorbs 11.7. With only the radiative loss of a perfect absorber with that gap, a film's efficiency would be 17.5%.", "The remaining notes are on the crystal's structure and ground state.", "The crystal's relaxation began in space group P2_1 with 72 atoms in the primitive cell, and ended within 0.03 Å of the higher symmetry of space group P2_1/c.", "In our tests on crystals of molecules, so narrow a gap in r²SCAN+rVV10 was typically 25 to 40% narrower than HSE06's, which may itself be too narrow."]}, "run_times": {"this_property": ["HSE06 single point with band energies (72 atoms, 21 k-points, bands at 8 k-points): 62 s on 32 vCPUs (AMD EPYC).", "r²SCAN+rVV10 single point with independent-particle optics (72 atoms, 24 k-points, 12-point k-mesh for the optics, 309 bands, k·p interpolation between the k-points): 1.9 min on 16 vCPUs (Intel Xeon).", "r²SCAN+rVV10 single point with independent-particle optics (72 atoms, 24 k-points, 1 k-point for the optics, 87 empty bands): 67 s on 16 vCPUs (Intel Xeon).", "Together these used 82 vCPU-minutes."]}}